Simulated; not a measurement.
{"formula": "Nb6Ru5Cu", "space_group": "Immm", "property": "Bader charges", "method": {"name": "r²SCAN, with Bader's analysis of the density", "program": "our DFT code", "known_error": "In our tests on over 100 crystals, our DFT code's and VASP's mean charges of an element differed by 0.01 e in the median, and by about 0.3 e at most, in perchlorates, where our DFT code's match a calculation with all the electrons."}, "notes": ["Sites are numbered by element in the order of the structure's list, and are given only where an element's atoms differ by 0.05 e or more.", "A Bader charge is not an oxidation state: in a salt it's usually smaller, and in an alloy it also counts how the atoms share the space.", "Our own script averages the atoms' charges, and gives any maximum of the density on a bond between two like atoms of a non-metal or metalloid to those atoms.", "Electrons between the atoms, as in an electride, count as an atom's unless the density has a maximum there."], "structure": {"cell": {"a": 4.238, "b": 6.959, "c": 12.735}, "sites": [["Nb", "4g", 0, 0.2459, 0], ["Nb", "8l", 0, 0.2537, 0.3338], ["Ru", "2b", 0, 0.5, 0.5], ["Ru", "4i", 0, 0, 0.1719], ["Ru", "4j", 0.5, 0, 0.3421], ["Cu", "2c", 0.5, 0.5, 0]], "relaxed_in": "r²SCAN", "starting_structure": "a calculated one from the Alexandria database"}, "values": {"mean_charges_e": {"Nb": 1.07, "Ru": -1.16, "Cu": -0.58}, "charges_of_unlike_sites_e": {"Ru1": -1.26, "Ru2": -1.12, "Ru3": -1.16}, "mean_basin_volumes_Å3": {"Nb": 13.6, "Ru": 18.5, "Cu": 13.8}}, "ground_state": {"method": "r²SCAN", "program": "our DFT code", "energy_above_hull_meV_per_atom": 102, "magnetic_order": "none"}, "run_times": {"this_property": ["Our DFT code, r²SCAN single point with Bader charges (12 atoms, 480 k-points): 12 s on 16 vCPUs (Intel Xeon)."]}}